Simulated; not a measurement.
{"formula": "LiTlNd2Mo4O16", "space_group": "C2/c", "property": "point defect", "of": {"defect": "interstitial H"}, "method": {"name": "HSE06 supercell at one k-point, with the atoms held where r²SCAN left them after a search in PBEsol, and corrected for its size, with a higher spin's energy counted from its closed shell's by a second code", "program": "VASP 6.6.1, with our DFT code for the band gap and the permittivities, our DFT code for the energy of a higher spin against its closed shell, and pydefect 0.10.1 for the correction", "known_error": "This sort of defect wasn't checked systematically, but donors' levels deeper than 0.1 eV were 0.3 eV from measured ones on average, and anion vacancies' 0.5 eV. None of those checks against measurement had a state whose energy was counted from its closed shell's by a second code, as one is here."}, "notes": ["Charges from +1 to −1 were calculated, in a supercell of 144 atoms whose images lie 10.3 Å apart. There, at one mean-value k-point, away from Γ, VASP relaxed twelve defect structures with PBEsol, and then, with r²SCAN, the best at each charge that the defect held. A relaxation stops, often at its first step in the second functional, once it is predicted to gain under 4 meV more in the first or 8 meV in the second, and that gain is counted. One that runs out of steps may have up to 50 meV left. The size correction (after Kumagai and Oba) uses a static permittivity of 11.8 to 16.1 by axis.", "The remaining notes are on the crystal's structure and ground state.", "Nd is calculated as trivalent, with its 4f electrons held in the core, so their moment and levels are left out. Its PAW file is pslibrary's, regenerated with an added f projector that was set by agreement with VASP.", "The gap in r²SCAN is usually too narrow, but the 4f levels that are left out, above all Pr's and Tb's, can really lie inside a wide gap, and make the real one narrower still.", "The ground state's values with spin–orbit coupling are our DFT code's without it, plus the changes that VASP finds in r²SCAN, since our DFT code can't add it with our PAW files that hold 4f electrons in the core."], "caution": "Some of these results are doubtful; see the notes after them.", "structure": {"cell": {"a": 5.331, "b": 12.956, "c": 19.656, "beta": 93.43}, "sites": [["Li", "4e", 0, 0.1848, 0.25], ["Tl", "4e", 0, 0.4649, 0.25], ["Nd", "8f", -0.0001, 0.3536, 0.0337], ["Mo", "8f", 0.0127, 0.2474, 0.6495], ["Mo", "8f", 0.0168, 0.0621, 0.0929], ["O", "8f", 0.1024, 0.0936, 0.3298], ["O", "8f", 0.1263, 0.3635, 0.8296], ["O", "8f", 0.1509, 0.1658, 0.0431], ["O", "8f", 0.1704, 0.2611, 0.5694], ["O", "8f", 0.2222, 0.044, 0.6022], ["O", "8f", 0.231, 0.2119, 0.715], ["O", "8f", 0.235, 0.1561, 0.8651], ["O", "8f", 0.2452, 0.4802, 0.5401]], "relaxed_in": "r²SCAN", "starting_structure": "a calculated one from the Materials Project"}, "values": {"host_band_gap_eV": 3.81, "stable_charges": [1, 0, -1], "transition_levels": [{"charges": "+1/0", "above_valence_band_eV": 2.42, "below_conduction_band_eV": 1.39}, {"charges": "0/-1", "above_valence_band_eV": 3.41, "below_conduction_band_eV": 0.4}]}, "ground_state": {"method": "r²SCAN", "program": "our DFT code", "energy_above_hull_meV_per_atom": 0, "magnetic_order_without_4f_moments": "none"}, "notes_on_the_results": {"notes": ["VASP then ran HSE06 on four of the defect's structures and on the perfect cell, with the atoms held. Those are the states that were stable in r²SCAN or might become so, and the hybrid hasn't tested any other charge. The valence-band top is the perfect cell's highest level, moved by r²SCAN's step from its k-point to the true top, and the gap of 3.8 eV is HSE06's by our DFT code. These values leave out spin–orbit coupling, which hardly changes the ground state's gap. The 4f electrons of Nd are held in the core, so any band edge, level or trapping that they would bring is left out.", "As the Fermi level rises through the gap, the defect's charge goes from +1 to 0, then −1. (+1/0) lies 2.42 eV above the valence-band top and 1.39 eV below the conduction-band bottom. (0/−1) lies 3.41 eV above the valence-band top and 0.40 eV below the conduction-band bottom.", "At a charge of +1, it has 1 O at 1.00 Å. At a charge of 0, with one unpaired electron and 84% of the atoms' spin on one Mo, it has 1 O at 0.98 Å. At a charge of −1, with two unpaired electrons and 75% of the atoms' spin on one Mo, it has 1 O at 0.98 Å.", "Where a closed shell's last filled and first empty orbitals lay close in energy and were at least partly localised, our DFT code relaxed it in r²SCAN both without spin and as a triplet. For the charge of −1, where they lay 0.04 eV apart, the triplet was then relaxed in VASP too, and there it lies 0.32 eV lower than the closed shell, and so takes its place. Our DFT code then ran HSE06 on both spins, each held at its own structure in r²SCAN. The higher spin's energy is VASP's for the closed shell plus our DFT code's difference, and its atoms' spins are our DFT code's, by Hirshfeld's partition. In HSE06 the triplet at −1 is 0.65 eV lower than the closed shell, and takes its place. No state with opposed spins and no net moment was sought.", "At a charge of −1, HSE06 leaves a force of 1.1 eV/Å, net of any in the perfect cell, on an atom, so that state might gain up to some tenths of an eV by relaxing.", "In r²SCAN the lowest state at a charge of −1 came from the proton's own structure, and lies 0.59 eV below the best from the other starting structures. From +1 to that state the H stays bonded to O, and the highest filled orbital then has its largest share, 62%, on one Mo.", "Each charge's spin was chosen at a k-point that splits degenerate levels, and in PBEsol unless another came close there or a triplet was run as above, so a higher one may be the true one. Only its likeliest places were calculated, so a lower one may have been missed. Only the nearest neighbours are listed, so longer bonds may be left out.", "In the study in r²SCAN, the last electron at a charge of −1 is bound hardly more deeply, if at all, than one that traps itself in the perfect crystal, which gains 0.88 eV with its self-interaction avoided. So it may belong or pass to the host, and that charge may not be stable. In such a compound of Mo and Tl, HSE06's gap may be too wide as well as too narrow, and the levels' depths err with it."]}, "run_times": {"this_property": ["Our DFT code, r²SCAN single point, 2 runs (48 atoms): 14 s (20 k-points) and 26 s (75 k-points) on 16 vCPUs (Intel Xeon).", "Our DFT code, HSE06 single point with band energies (48 atoms, 12 k-points, bands at 2 k-points): 4.5 min on 32 vCPUs (Intel Xeon).", "Our DFT code, r²SCAN single point with band energies (48 atoms, 45 k-points, bands at 4 k-points): 31 s on 16 vCPUs (Intel Xeon).", "Our DFT code, r²SCAN DFPT Γ-point phonons, permittivity and Born charges with their ground state (48 atoms, 20 k-points, 72-point k-mesh for the field's response in a reduced basis): 1.8 h on 16 vCPUs (Intel Xeon).", "pydefect, finite-size charge corrections, 19 runs: 2 to 7 s each on 4 vCPUs, summing to 60 s.", "Our DFT code, r²SCAN relaxation of a supercell's atoms, to compare its spins (145 atoms, 1 k-point, 4 steps): 11 min on 4 vCPUs (Intel Xeon).", "Our DFT code, r²SCAN relaxation of a supercell's atoms, to compare its spins (145 atoms, 1 k-point, spin-polarised, 9 steps): 15 min on 16 vCPUs (Intel Xeon).", "Our DFT code, HSE06 single point of a supercell, to compare its spins (145 atoms, 1 k-point): 50 min on 4 vCPUs (Intel Xeon).", "Our DFT code, HSE06 single point of a supercell, to compare its spins (145 atoms, 1 k-point, spin-polarised): 6.1 min on 16 vCPUs (Intel Xeon).", "Its runs, timed or not, include those on the perfect crystal, and the semilocal search for the defect's structures."]}}